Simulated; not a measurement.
{"formula": "AgPtAsO6", "space_group": "P-31c", "property": "dielectric response", "method": {"name": "PBEsol+U (U = 5 eV on Ag) perturbation theory, at 0 K", "program": "dft", "known_error": "In our tests of PBEsol on magnetic insulators, nearly all with a U, the electronic permittivity was typically 17% above the measured one (17 crystals, whose mean errors ran from 5 to 40%), and the static one typically 15% off, mostly too high, and at worst by about 43% (19, many measured at room temperature), but no tested crystal had a moment on a 4d or 5d metal."}, "notes": ["HSE06, or a U, can also open a gap in a crystal that is really a metal, and an insulator's response then doesn't apply to it.", "The remaining notes are on the crystal's structure and ground state.", "Without a U, r²SCAN can turn an insulating oxide or halide with moments into a metal.", "r²SCAN can give a metal moments that are too large, or that the real one lacks, and can choose the wrong order."], "caution": "Some of these results are doubtful; see the notes after them.", "structure": {"cell": {"a": 5.041, "c": 9.232}, "sites": [["Ag", "2b", 0, 0, 0], ["Pt", "2c", "1/3", "2/3", 0.25], ["As", "2d", "2/3", "1/3", 0.25], ["O", "12i", 0.0185, 0.379, 0.6369]], "relaxed_in": "r²SCAN", "starting_structure": "a calculated one from the Alexandria database"}, "values": {"static_permittivity": null, "electronic_permittivity": null, "ionic_permittivity": null, "refractive_index": null, "principal_refractive_indices": null, "birefringence": null, "reflectance_below_the_gap": null, "electronic_polarisability_Å3_per_formula_unit": null, "static_permittivity_tensor": null, "electronic_permittivity_tensor": null, "born_charges_e": null, "infrared_active_frequencies_cm-1": null, "permittivity_that_each_adds": null, "other_optical_frequencies_cm-1": null, "highest_polar_longitudinal_frequency_cm-1": null}, "ground_state": {"method": "r²SCAN", "program": "dft", "energy_above_hull_meV_per_atom": 60, "magnetic_order": "antiferromagnetic"}, "notes_on_the_results": {"notes": ["No permittivity is given. In r²SCAN the gap is under 0.3 eV, so the crystal was relaxed again in PBEsol+U, with a U of 5 eV on Ag. These results are for that crystal, and the structure that is given is the one from which it began. The new cell is 5.5% larger. In PBEsol+U the crystal has no gap, so it screens a steady field completely.", "The crystal has no gap in r²SCAN, and a separate run found one of 0.59 eV in HSE06. That gap is without spin–orbit coupling, which could narrow or close it."]}, "run_times": {"this_property": ["PBEsol+U single point, 2 runs (18 atoms): 9 s (48 k-points, spin-polarised) and 23 s (500 k-points) on 4 vCPUs (AMD EPYC).", "PBEsol+U relaxation (18 atoms, 256 k-points, 7 steps): 16 s on 16 vCPUs (AMD EPYC).", "PBEsol+U single point with band energies (18 atoms, 500 k-points, bands at 144 k-points): 17 s on 16 vCPUs (AMD EPYC).", "Together these used 11 vCPU-minutes."]}}